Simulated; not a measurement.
{"formula": "Cu2Al2TeS3", "space_group": "C2", "property": "point defect", "of": {"defect": "Mg on Cu's site"}, "method": {"name": "HSE06 supercell at one k-point, with the atoms held where r²SCAN left them after a search in PBEsol, and corrected for its size", "program": "VASP 6.6.1, with our DFT code for the band gap and the permittivities, and pydefect 0.10.1 for the correction"}, "notes": ["Charges from +1 to −1 were calculated, in a supercell of 48 atoms whose images lie 10.2 Å apart. There, at one mean-value k-point, away from Γ, VASP relaxed eleven defect structures with PBEsol, and then, with r²SCAN, the best at each charge that the defect held. A relaxation stops, often at its first step in the second functional, once it is predicted to gain under 4 meV more in the first or 8 meV in the second, and that gain is counted. One that runs out of steps may have up to 50 meV left. The size correction (after Kumagai and Oba) uses a static permittivity of 8.5 to 9.1 by axis.", "VASP then ran HSE06 on three of the defect's structures and on the perfect cell, with the atoms held. Those are the states that were stable in r²SCAN or might become so, and the hybrid hasn't tested any other charge. The valence-band top is the perfect cell's highest level, moved by r²SCAN's step from its k-point to the true top, and the gap of 2.4 eV is HSE06's by our DFT code. These values leave out spin–orbit coupling, which hardly changes the ground state's gap.", "This Mg has its usual valence at a charge of +1, so at −1 the last electrons may be trapped on the host's atoms beside it, or lie in its own 3s shell. Only the nearest neighbours are listed, so longer bonds may be left out.", "The remaining notes are on the crystal's structure and ground state.", "r²SCAN puts Cu's and Ag's filled d levels too high, so such a compound's gap is typically 0.6 to 1.1 eV too narrow, and can close."], "values": {"host_band_gap_eV": 2.38, "stable_charges": [1, -1], "further_charges_may_be_stable": true, "transition_levels": [{"charges": "+1/-1", "above_valence_band_eV": 2.14, "below_conduction_band_eV": 0.24}]}, "structure": {"cell": {"a": 12.073, "b": 5.477, "c": 5.485, "beta": 116.09}, "sites": [["Cu", "4c", 0.1373, 0, 0.8612], ["Al", "4c", 0.1321, 0.5441, 0.4006], ["Te", "2a", 0, 0.2658, 0], ["S", "2b", 0, 0.7727, 0.5], ["S", "4c", 0.25, 0.2785, 0.7402]], "relaxed_in": "r²SCAN", "starting_structure": "a calculated one from the Open Quantum Materials Database"}, "ground_state": {"method": "r²SCAN", "program": "our DFT code", "energy_above_hull_meV_per_atom": 46, "magnetic_order": "none"}, "notes_on_the_results": {"notes": ["As the Fermi level rises through the gap, the defect's charge goes from +1 to −1. (+1/−1) lies 2.14 eV above the valence-band top and 0.24 eV below the conduction-band bottom. It takes more than one electron at once, but there the charge 0 lies 0.05 eV higher, so near that a negative U isn't shown.", "Counting from the valence-band top, the study from r²SCAN's energies, in the same gap, has (+1/−1) at 2.25 eV.", "At a charge of +1, it has 3 S at 2.44 Å and 1 Te at 2.67 Å, where Cu had 3 S at 2.31 to 2.34 Å and 1 Te at 2.56 Å. At a charge of −1, it has 3 S at 2.46 to 2.54 Å, 2 Al at 2.79 to 2.96 Å and 1 Te at 2.86 Å, where Cu had 3 S at 2.31 to 2.34 Å and 1 Te at 2.56 Å, and lies 0.4 Å off the site."], "on_the_method": {"known_error": "Twenty donors' levels were 0.13 eV from measured ones on average, but the eight deeper than 0.1 eV were 0.3 off and the worst 1.2."}}, "run_times": {"this_property": ["Our DFT code, r²SCAN single point (8 atoms, 60 k-points): 9 s on 4 vCPUs (AMD EPYC).", "Our DFT code, HSE06 single point with band energies (8 atoms, 60 k-points, bands at 4 k-points): 75 s on 16 vCPUs (AMD EPYC).", "Our DFT code, r²SCAN single point with band energies (8 atoms, 128 k-points, bands at 4 k-points): 7 s on 4 vCPUs (AMD EPYC).", "Our DFT code, r²SCAN DFPT Γ-point phonons, permittivity and Born charges with their ground state (8 atoms, 96 k-points, further k-points of its own for the field's response): 49 s on 16 vCPUs (AMD EPYC).", "pydefect, finite-size charge corrections, 12 runs: 2 s each on 4 vCPUs (AMD EPYC), summing to 24 s.", "Its runs, timed or not, include those on the perfect crystal, and the semilocal search for the defect's structures."]}}